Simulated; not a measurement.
{"formula": "SnTc2F8", "space_group": "C2/m", "property": "refractive index and optical absorption", "method": {"name": "r²SCAN+rVV10 by independent particles, moved to HSE06's gap, without excitons, local fields, phonons or spin–orbit coupling", "program": "dft", "known_error": "We have no test on magnets, and in our tests on 54 other crystals with direct gaps over 1.2 eV, it missed the refractive index measured below the gap by 3% on average."}, "notes": ["In a magnet one shift for all transitions is crude, and those within an ion's own shell, which colour many such crystals, are missing.", "Spin–orbit coupling, which is left out, may change the gap and this spectrum.", "The onsets share the error of HSE06's gap. In our one test on a magnet of a 4d or 5d metal HSE06's gap was about 2 eV wider than the measured one, and in 44 magnetic insulators of 3d metals it missed by 0.7 eV on average.", "The remaining notes are on the crystal's structure and ground state.", "Without a U, the gap in r²SCAN+rVV10 of a compound with moments on an open d shell can be several times too narrow.", "r²SCAN+rVV10 can choose the wrong magnetic order, or give one to a crystal that really has none."], "structure": {"cell": {"a": 8.166, "b": 7.921, "c": 5.301, "beta": 112.98}, "sites": [["Sn", "2a", 0, 0, 0], ["Tc", "4i", 0.4365, 0, 0.7815], ["F", "4i", 0.1913, 0, 0.7359], ["F", "4i", 0.3434, 0, 0.2933], ["F", "8j", 0.0764, 0.2585, 0.2722]], "relaxed_in": "r²SCAN+rVV10", "starting_structure": "a guess, made by putting other elements into another crystal's structure, and relaxing or resizing it with learned potentials"}, "values": {"refractive_index_at_long_wavelengths": 2.01, "electronic_permittivity": 4.04, "refractive_index_at_589_nm": 2.1, "refractive_index_at_589_nm_by_polarisation": {"at 6° from a": 1.89, "along b": 1.92, "nearly perpendicular to the ab plane": 2.43}, "birefringence_at_long_wavelengths": 0.446, "birefringence_at_589_nm": 0.543, "abbe_number": 14, "onset_of_direct_absorption_at_1_per_μm_eV": 3.2, "onset_above_band_gap_eV": 0.05, "onset_of_direct_absorption_at_10_per_μm_eV": 3.32, "direct_absorption_at_589_nm_per_μm": 0, "efficiency_of_an_ideal_solar_cell_0.5_μm_thick_by_direct_absorption_percent": 2.8}, "ground_state": {"method": "r²SCAN+rVV10", "program": "dft", "energy_above_hull_meV_per_atom": 6, "magnetic_order": "antiferromagnetic"}, "notes_on_the_results": {"notes": ["Every transition is moved up by 0.97 eV, which makes the least direct gap 3.15 eV, as in HSE06. That is also its band gap.", "The transition across r²SCAN+rVV10's least direct gap is weak: its Kane energy 2|p|²/m is 0.03 eV, as a mean over polarisations. That is summed over the 2 transitions within about 0.03 eV of the lowest. The first transition at that point whose mean Kane energy is 1 eV or more lies 1.51 eV higher.", "Some polarisation reaches 1 per μm at 3.18 eV, and at 3.29 eV all of them do, a spread of 0.11 eV. The first polarisation lies at 51° from c and the last at 18° from a, 80° apart.", "Up to 10 eV, the mean ε₂, smoothed by 0.1 eV, has peaks of 1.6 at 3.4 eV, 7.5 at 5.0 eV and 8.0 at 6.7 eV.", "Sunlight (AM1.5G) offers 1.2 mA/cm² above the band gap of 3.15 eV, of which a film 500 nm thick on a mirror, with no reflection at its front, absorbs 1.1. With only the radiative loss of a perfect absorber with that gap, a film's efficiency would be 2.8%."]}, "run_times": {"this_property": ["HSE06 single point with band energies (22 atoms, 30 k-points, bands at 7 k-points, spin-polarised): 98 s on 16 vCPUs (Intel Xeon).", "r²SCAN+rVV10 single point with independent-particle optics (22 atoms, 147 k-points, 188 bands, k·p interpolation between the k-points, spin-polarised): 2.5 min on 16 vCPUs (Intel Xeon).", "r²SCAN+rVV10 single point with independent-particle optics (22 atoms, 147 k-points, 1 k-point for the optics, 52 empty bands, spin-polarised): 1.8 min on 16 vCPUs (Intel Xeon).", "Together these used 94 vCPU-minutes."]}}